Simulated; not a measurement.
{"film": "amorphous In–Ga–Zn oxide (In:Ga:Zn = 2:1:1)", "defect": "one H in an oxygen vacancy", "method": "Plane-wave PAW DFT in VASP 6.6.1, with the potentials In_d, Ga_d_GW, Zn, O and H, at 450 eV, in a periodic amorphous cell of about 72 metal atoms, made self-consistent at the one k-point (¼, ¼, ¼). Each run begins with a rough one in PBEsol, which in a charged cell gives a BRMIX warning, as it starts from neutral atoms. Every run is a single point at a structure that r²SCAN relaxed in our DFT code, in a cell that a learned potential had quenched. A defect's structure is a minimum from a search about one site. It needn't be the lowest there, nor its charge the stable one. The cell has one defect for about 100 O, and a uniform background cancels any charge. Its O are matched to the perfect film's by the least movement, which also names any vacant site, and a distance from the defect is from the nearest of that site and its H. r²SCAN and LAK are meta-GGAs, and HSE06 is a screened hybrid. A quadrupole coupling, as NMR sees it, is C_Q = eQV_zz/h, where V_zz is the largest principal value in size of the electric field gradient at the nucleus, with the atoms at rest and no spin. η is that tensor's asymmetry, from 0 to 1, and near 1 the sign of C_Q means little. Q is 2.85783 for ²H, −25.58 for ¹⁷O, 772 for ¹¹⁵In, 107 for ⁷¹Ga and 122 for ⁶⁷Zn, in mb (Pyykkö, Mol. Phys. 116, 1328, 2018), the last good to 8%. The cores are frozen, so their polarisation is left out. The atoms described are any H, any hydroxyl's O, the nearest metal to any H on metal and, where electrons are trapped, the nearby metal or pair of metals whose spheres gain most s electrons in r²SCAN. Beside an H, those must also match the metals that hold the electrons in our DFT code. If that leaves no O or no metal, the most changed one is added, which is that within 4 Å whose 1s level the defect moves most, up or down. In, Ga and Zn count as bonded to O within 2.65, 2.35 and 2.5 Å, and to H within 2.45, 2.2 and 2.25, and H to O within 1.3.", "film's_making": "The film is modelled by 8 cubic, periodic and stoichiometric cells of 171 atoms, with no surface and no hydrogen of their own. A learned potential cooled each from a melt, at 10 K/ps from 1,900 to 700 K, at no pressure. r²SCAN relaxed the cells to zero pressure, though a cube keeps a shear stress of about 1 GPa, and aged them: it put a vacancy (neutral, and +2) or a proton at each O, or a hydride beside each metal atom, relaxed, undid that and relaxed again, and kept any form that was over 0.04 eV lower with no O–O or metal–metal bond. A wider search can still find lower ones. A sputtered or ALD film isn't made so, and its structure may differ.", "known_errors": "Against PySCF's r²SCAN with all electrons in 11 small molecules, the gradients at In, Ga and Zn were on average 10 to 12% too small with the usual potentials, and 2 to 4% with semicore ones, which free the next s and p shells. With either they were about 4% too small at O, and 3% too large at H. In four cells of amorphous InGaZnO₄, semicore potentials raised In's by 10%, Ga's by 9% and Zn's by 4%. No value here is corrected for that. In five defects' cells with the usual potentials, a cutoff of 600 eV or four k-points moved an element's in r²SCAN by under 1% on average. No larger cell was tried, and no second code has repeated a film.", "lab_check": "Against seven measured couplings of Zn, Ga and O in crystalline oxides and hydroxides, r²SCAN's median miss was 20%, which misses our bar of 15%, LAK's 20% and HSE06's 18%. r²SCAN's were 20 to 26% too small at three Ga, 43% at the one Zn, and up to 17% too large at three O. With semicore potentials, which we tried afterwards, its median miss was 18%. We found none at In or H, or in a film.", "series": "Quadrupole couplings: single H atoms in oxygen vacancies in amorphous In–Ga–Zn oxide (In:Ga:Zn = 2:1:1)", "cell": {"name": "cell 6, site 99", "atoms_with_no_defect": "In36 Ga18 Zn18 O99", "side_Å": 13.0, "film's_density_g/cm³": 6.1}, "charge": "+1", "hydrogen_is": "H on metal", "metals_about_the_vacant_site_in_the_perfect_film": "In2Ga", "atoms_within_4_Å_of_the_defect_or_described_below,_by_their_numbers_in_this_cell,_xyz_in_Å": "the vacant site: -0.28 0.17 0.04; H 170: 0.00 0.00 0.00; In 33: 1.75 0.49 -0.18; In 8: -1.24 -1.14 -1.24; O 153: -2.63 0.40 -1.34; Ga 36: -2.50 1.82 -0.20; O 124: 0.59 -2.28 -1.69; O 117: -0.37 0.10 -2.95; O 144: -2.34 1.73 1.61; O 163: 2.70 -1.47 0.01; O 122: -1.25 3.06 -0.85; O 94: 1.76 2.74 -0.36; O 95: 2.46 0.64 -2.19; O 155: -1.50 -1.31 2.85; Ga 51: 1.80 -3.04 -0.41; O 160: 1.66 -1.30 2.90; O 105: -2.62 -2.53 -0.35; O 83: 3.38 0.83 1.10; Zn 58: 0.24 3.81 0.24; In 21: 1.55 -0.96 -3.30; Ga 47: -1.00 1.78 -3.51; Ga 39: 0.09 -1.08 3.84", "about_this_form": ["The film doesn't go back once this defect is undone, so its changes include a lasting rearrangement."], "nuclei": [{"nucleus": "²H of atom 170", "is": "an H on metal", "neighbours_(and_how_many_O_each_metal_has)": "In at 1.83 Å (4 O), In at 2.09 Å (5 O); nearest O at 2.90 and 2.97 Å", "C_Q_MHz": {"r²SCAN": 0.053, "LAK": 0.056, "HSE06": 0.055}, "η": {"r²SCAN": 0.21, "LAK": 0.21, "HSE06": 0.21}}, {"nucleus": "¹⁷O of atom 144", "is": "the most changed O within 4 Å", "neighbours_(and_how_many_O_each_metal_has)": "Ga at 1.82 Å (4 O), In at 2.12 Å (6 O), Zn at 2.14 Å (5 O)", "from_the_defect_Å": 3.02, "in_the_perfect_film": "Ga at 1.81 Å (4 O), Zn at 1.94 Å (4 O), In at 2.13 Å (6 O)", "moved_from_there_Å": 0.05, "in_the_perfect_film_in_r²SCAN": {"C_Q_MHz": 4.01, "η": 0.87}, "C_Q_MHz": {"r²SCAN": -4.51, "LAK": -4.16, "HSE06": -4.78}, "η": {"r²SCAN": 0.54, "LAK": 0.56, "HSE06": 0.51}}, {"nucleus": "¹¹⁵In of atom 33", "is": "the nearest metal to an H on metal", "neighbours": "O at 2.10, 2.14, 2.19 and 2.25 Å; H at 1.83 Å; nearest metal Ga at 3.17 Å", "from_the_defect_Å": 1.83, "in_the_perfect_film": "O at 2.05, 2.07, 2.14, 2.14 and 2.26 Å; nearest metal Ga at 3.17 Å", "moved_from_there_Å": 0.12, "in_the_perfect_film_in_r²SCAN": {"C_Q_MHz": -147, "η": 0.11}, "C_Q_MHz": {"r²SCAN": -166, "LAK": -165, "HSE06": -174}, "η": {"r²SCAN": 0.38, "LAK": 0.39, "HSE06": 0.41}}], "other_atoms_within_4_Å": {"columns": "the atom (and its neighbours), its distance from the defect in Å, C_Q in MHz in the perfect film in r²SCAN, the same here in r²SCAN, LAK and HSE06, and η here in r²SCAN", "rows": ["In 8 (5 O and 1 H, was 6 O) 2.07 173 170 168 184 0.56", "O 153 (InGaZn) 2.74 4.81 5.19 4.86 5.38 0.37", "Ga 36 (4 O) 2.78 -12.4 -13.5 -13.5 -14.1 0.59", "O 124 (In3Ga) 2.90 -1.49 -1.96 -1.83 -2.04 0.69", "O 117 (In3Ga) 2.97 -3.58 -3.38 -3.24 -3.48 0.28", "O 163 (InGa2) 3.08 4.99 5.24 4.90 5.48 0.69", "O 122 (Ga2Zn) 3.18 4.65 4.33 4.11 4.46 0.66", "O 94 (In3Zn) 3.27 2.29 2.70 2.57 2.83 0.39", "O 95 (In3Zn) 3.35 -1.80 -1.51 -1.39 1.65 0.96", "O 155 (In2Ga) 3.40 5.37 4.80 4.35 5.10 0.19", "Ga 51 (4 O) 3.55 21.6 14.1 14.1 14.6 0.77", "O 160 (In2Ga) 3.58 5.44 5.60 5.19 5.84 0.42", "O 105 (InZn3) 3.60 4.37 4.69 4.51 4.75 0.69", "O 83 (In3Ga) 3.65 3.25 3.35 3.21 3.52 0.30", "Zn 58 (4 O) 3.69 -13.2 22.4 23.0 22.7 0.37", "In 21 (6 O) 3.77 138 152 151 161 0.52", "Ga 47 (4 O) 3.97 25.0 26.0 26.1 26.9 0.36", "Ga 39 (4 O) 3.99 21.3 23.8 23.9 24.5 0.65"]}, "run_times": ["r²SCAN ground state, with core levels and field gradients, in VASP, 2 runs (171 atoms): 519 to 719 s each on 16 vCPUs (AMD EPYC, Intel Xeon).", "LAK ground state, with core levels and field gradients, in VASP (171 atoms): 1,321 s on 16 vCPUs (Intel Xeon).", "HSE06 ground state, with core levels and field gradients, in VASP (171 atoms): 3,435 s on 16 vCPUs (Intel Xeon)."]}